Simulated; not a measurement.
{"formula": "Sc3NpS6", "space_group": "P2_1/m", "property": "effective masses", "method": {"name": "r²SCAN without spin–orbit coupling or phonons, as the bare bands' conductivity masses, averaged over each edge's carriers at 300 K", "program": "The DFT code and BoltzTraP2 26.3.1", "known_error": "We have no test on magnets or on f bands, whose masses depend strongly on the functional."}, "notes": ["A carrier's mass is the harmonic mean over directions.", "The distance to the next band is the least at one k-point, among the states within 0.1 eV of the edge.", "A density-of-states mass is that of one band with both spins which would hold as many carriers.", "The moments are held in their order, which a real crystal may have lost at 300 K. Another order, even of nearly the same energy, can halve or double a heavy mass.", "In reality an actinide's 5f bands are much changed by spin–orbit coupling and by correlation, which are left out, so the figures for any edge that is made of them are only a rough guide.", "The remaining notes are on the crystal's structure and ground state.", "A partly filled 5f shell has several states in r²SCAN, and a calculation can end in one that is up to 0.1 eV per atom above the lowest, with another gap and another ranking of the magnetic orders.", "The ground state's moments on neptunium are the spins alone, without the orbital moments that spin–orbit coupling brings. The real moments on neptunium, and their order, may be quite different, or they may vanish.", "r²SCAN puts the filled 5f levels of neptunium too high and the empty ones too low, so the real gap may be much wider than r²SCAN's.", "The ground state's two gaps alone don't show whether spin–orbit coupling has inverted the bands.", "With spin–orbit coupling a gap in r²SCAN is usually too narrow, unless the bands are inverted, so it needn't be nearer the real one than the gap without.", "r²SCAN can choose the wrong magnetic order, or give one to a crystal that really has none."], "caution": "Some of these results are doubtful; see the notes after them.", "structure": {"cell": {"a": 10.67, "b": 3.797, "c": 10.841, "beta": 109.45}, "sites": [["Sc", "2e", 0.0532, 0.25, 0.1633], ["Sc", "2e", 0.3411, 0.25, 0.9111], ["Sc", "2e", 0.8218, 0.25, 0.4999], ["Np", "2e", 0.446, 0.25, 0.3011], ["S", "2e", 0.0239, 0.25, 0.3874], ["S", "2e", 0.1091, 0.25, 0.9434], ["S", "2e", 0.3772, 0.25, 0.5371], ["S", "2e", 0.5816, 0.25, 0.9123], ["S", "2e", 0.7019, 0.25, 0.2496], ["S", "2e", 0.7729, 0.25, 0.7321]], "relaxed_in": "r²SCAN", "starting_structure": "a calculated one from the Alexandria database"}, "values": {"electron_mass_mₑ": 0.78, "electron_masses_by_direction_mₑ": {"along b": 0.35, "at 5° from the normal to the ab plane": 1.4, "at 5° from a": 3.4}, "electron_density_of_states_mass_mₑ": 0.98, "effective_density_of_conduction_states_at_300_K_per_cm3": 2.4e+19, "conduction_bottom_at": "Γ", "distance_to_the_next_conduction_band_of_its_spin_eV": 0.23, "distance_to_the_conduction_bottom_of_the_other_spin_eV": 0.12, "hole_mass_mₑ": 1.6, "hole_masses_by_direction_mₑ": {"along b": 0.58, "at 18° from the normal to the ab plane": 7.8, "at 18° from a": 21}, "hole_density_of_states_mass_mₑ": 1.5, "effective_density_of_valence_states_at_300_K_per_cm3": 4.6e+19, "valence_top_at": "Γ", "distance_to_the_next_valence_band_of_its_spin_eV": 0.04, "distance_to_the_valence_top_of_the_other_spin_eV": 0.73}, "ground_state": {"method": "r²SCAN", "program": "dft", "energy_above_hull_meV_per_atom": 15, "magnetic_order": "ferromagnetic", "kind_of_order_is_decided_in_this_method": false}, "notes_on_the_results": {"notes": ["Spin–orbit coupling, which is left out, takes much of r²SCAN's gap, so the real masses may be far from these, and even several times lighter.", "The gap of these bands, 0.22 eV, is well under HSE06's, 0.89, so their edges may be other states than the real ones, or have other shapes.", "The remaining notes are on the crystal's structure and ground state.", "The magnetic order is undecided, since the lowest states are too close to rank with confidence."]}, "run_times": {"this_property": ["r²SCAN single point with band energies, 7 runs (20 atoms, 100 k-points, spin-polarised): from 96 s (bands at 1 k-point) to 3.9 min (bands at 320 k-points) on 16 vCPUs (Intel Xeon), summing to 19 min.", "BoltzTraP2, band interpolation and Boltzmann transport (20 atoms, 10 bands, 645 irreducible k-points): 20 s on 4 vCPUs (AMD EPYC).", "Together these used 5.1 vCPU-hours."]}}